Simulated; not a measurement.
{"formula": "AgNbO3", "space_group": "Pbcm", "property": "an insulator's quasiparticle gap, as photoemission measures it", "method": {"name": "G₀W₀, starting from the crystal as relaxed in r²SCAN", "program": "dft", "settings": {"start": "PBE"}, "as_run": ["G₀W₀ from PBE, by the DFT code, on the structure that r²SCAN relaxed in the DFT code, with the screening's full dependence on frequency and without spin–orbit coupling or phonons."], "by_quantity": ["band gap, least direct gap: G₀W₀ from PBE"], "in_general": "One step of many-body perturbation theory corrects a starting functional's band edges for screened exchange and correlation. Excitons, phonons and spin–orbit coupling, which usually lower absorption edges, are left out. Started from r²SCAN it averaged 0.1 eV above 24 simple solids' measured gaps, and started from HSE06 0.3, scattering by 0.2. Those tests extrapolated the basis, where this calculation takes the DFT code's correction for it, and their errors needn't hold where compact d or f levels form a band edge. The DFT code calculates the quasiparticle levels. Our own scripts extrapolate them in k-points, apply the DFT code's correction for the incomplete basis, interpolate the corrections onto the crystal's denser bands, and for heavy atoms may estimate spin–orbit coupling from its effect in r²SCAN.", "caveats": ["One step of GW depends on its start. From PBE it usually leaves gaps too narrow, most with shallow filled d levels, or where it more than doubles PBE's gap."]}, "notes": ["G₀W₀ from PBE, by the DFT code, on the structure that r²SCAN relaxed in the DFT code, with the screening's full dependence on frequency and without spin–orbit coupling or phonons."], "caution": "Some of these results are doubtful; see the notes after them.", "structure": {"cell": {"a": 5.575, "b": 5.639, "c": 15.579}, "sites": [["Ag", "4c", 0.2414, 0.25, 0], ["Ag", "4d", 0.2377, 0.2201, 0.25], ["Nb", "8e", 0.2565, 0.7182, 0.125], ["O", "4c", 0.8088, 0.25, 0], ["O", "4d", 0.3052, 0.7714, 0.25], ["O", "8e", 0.0415, 0.034, 0.6398], ["O", "8e", 0.461, 0.0413, 0.1102]], "relaxed_in": "r²SCAN", "starting_structure": "a measured one from the Crystallography Open Database"}, "values": {"band_gap_by_G₀W₀_from_PBE_in_eV": 3.49, "least_direct_gap_by_G₀W₀_from_PBE_in_eV": 3.53, "excess_of_the_least_direct_gap_over_the_band_gap_by_G₀W₀_from_PBE_in_eV": 0.03}, "notes_on_the_results": {"notes": ["Band gap by G₀W₀: 3.49 eV, indirect, from Γ to the zone-boundary point k = (0.5, 0.5, 0). The least direct gap is 3.53 eV, at Γ. Other k-points, in another valley or along a flat band, lie so near an edge in energy that whether the gap is direct is too close to tell. Taken at face value, the valence band is 0.04 eV lower at a point near k = (0, 0.25, 0) than at Γ, and the conduction band is 0.02 eV higher at a point near k = (0.32, 0.32, 0) than at the zone-boundary point k = (0.5, 0.5, 0). In r²SCAN the valence-band top lies elsewhere, at a point near k = (0.45, 0.15, 0). G₀W₀ puts the band there 0.08 eV below its own top. Here k is in the reciprocal axes of the conventional cell.", "In PBE, G₀W₀'s two edge states lie 1.91 eV apart. With bare exact exchange in place of PBE's exchange and correlation they would lie 12.9 eV apart, so screening takes back 9.4 eV. The quasiparticles' weights Z are 0.73 at the top and 0.77 at the bottom.", "Convergence: 16 k-points, with the screening and the empty bands cut off at 100 eV, give an unconverged 3.19 eV between the final edge states. Extrapolating the mesh, from 4 and 16 points, changes that by 0.00 eV. The DFT code's own correction for the incomplete basis, taken from two further runs on that finer mesh, one without it and one with it and with the program's own choice of bands and screening cutoff, changes those states' separation by +0.30 eV. The numerical error is about ±0.25 eV, mostly from the basis. That error's share from the basis isn't measured for this crystal, but is taken as 40% of the correction, and at least 0.25 eV.", "The compact d levels of Ag converge very slowly with the basis in GW, so where they form a band edge, the gap rests on the DFT code's correction for that basis, and may be off by a few tenths of an eV. Spin–orbit coupling narrows r²SCAN's gap by 0.04 eV."], "on_the_method": {"caveats": ["The compact d levels of Ag converge very slowly with the basis in GW, so where they form a band edge, the gap rests on the DFT code's correction for that basis, and may be off by a few tenths of an eV.", "The numerical error is about ±0.25 eV, mostly from the basis. That error's share from the basis isn't measured for this crystal, but is taken as 40% of the correction, and at least 0.25 eV."], "uncertainty_of_the_calculation": {"band gap": "0.25 eV"}}}, "run_times": {"this_calculation": ["G₀W₀@PBE quasiparticle energies with their ground state (40 atoms, 4 k-points, 1,312 bands, 100 eV screening cutoff): 4.2 min on 16 vCPUs (AMD EPYC).", "G₀W₀@PBE quasiparticle energies with their ground state (40 atoms, 16 k-points, 1,312 bands, 100 eV screening cutoff): 28 min on 60 vCPUs (AMD EPYC).", "G₀W₀@PBE quasiparticle energies without the basis correction, with their ground state (40 atoms, 16 k-points, 1,312 bands, 100 eV screening cutoff): 3.8 min on 16 vCPUs (Intel Xeon).", "G₀W₀@PBE quasiparticle energies with the basis correction, with their ground state (40 atoms, 16 k-points, 929 bands, 100 eV screening cutoff): 3.3 min on 16 vCPUs (Intel Xeon).", "r²SCAN single point with band energies, 2 runs (40 atoms, 18 k-points): 24 s (bands at 5 k-points) and 29 s (bands at 6 k-points) on 4 vCPUs (AMD EPYC).", "r²SCAN+SOC single point with band energies (40 atoms, 18 k-points, with a search for the band edges over many further k-points): 55 s on 16 vCPUs (AMD EPYC).", "Together these used 31 vCPU-hours."]}}